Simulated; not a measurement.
{"formula": "MnRh3Pt", "space_group": "P2_1/m", "property": "relaxed structure and formation energy", "method": {"name": "r²SCAN", "program": "dft", "known_error": "On magnetic metals in our tests, it missed measured formation enthalpies by 0.08 eV per atom and volumes by 2% on average. Its competing phases and elements may have used any of our builds. Put on one zero, their energies agreed within 0.13 meV per atom in nine of ten, but about one magnetic run in fifty ended in another state."}, "notes": ["A learned potential took the relaxation's first steps, and DFT finished it. No distortion of lower symmetry was looked for, except any that an order of spins or orbitals brings, so the crystal may be unstable against one.", "The values with spin–orbit coupling rest on a further run, with no atom moved and the spins started along c. All the others leave it out.", "The hull is built from a list of measured and predicted phases of these elements, in the same method. Most of those were relaxed by a learned potential and then loosely by DFT, which in a few left the potential's cell as it was.", "In our tests the cohesive energies of 22 transition metals missed by 0.4 eV per atom on average, and a compound carries its elements' errors in proportion.", "The states at the Fermi level are averaged over about 0.1 eV.", "A label such as Rh1 counts that element's sites, in the structure's order.", "The formation energy is relative to antiferromagnetic δ-Mn (lower in r²SCAN than its usual form), fcc Rh and fcc Pt.", "Our list of phases has no other structure of this formula, so none was compared.", "r²SCAN can give a metal moments that are too large, or that the real one lacks, and can choose the wrong order."], "values": {"formation_energy_eV_per_atom": -0.227, "energy_above_hull_meV_per_atom": 77, "cohesive_energy_eV_per_atom": 5.27, "band_gap_eV": 0.0, "states_at_fermi_level_per_eV_per_atom": 1.1, "unenhanced_sommerfeld_coefficient_mJ_per_K2_per_mol_of_atoms": 2.59, "density_g_per_cm3": 13.21, "volume_Å3_per_atom": 14.05, "magnetic_order": "antiferromagnetic", "kind_of_order_is_decided_in_this_method": true, "net_moment_μB_per_formula_unit": 0.0, "formation_energy_with_spin_orbit_eV_per_atom": -0.225, "band_gap_with_spin_orbit_eV": 0.0, "states_at_fermi_level_with_spin_orbit_per_eV_per_atom": 1.1, "dimensions_of_bonding": 3, "is_polar": false, "nearest_neighbours_Å": {"Mn–Rh": 2.65, "Mn–Pt": 2.66, "Rh–Rh": 2.66}, "neighbours": {"Mn": "7 Rh at 2.65 to 2.73 Å, 3 Pt (2 at 2.66 and 1 at 2.67 Å) and 2 Mn at 2.77 Å [cuboctahedron]", "Rh1": "6 Rh (2 at 2.67, 2 at 2.68 and 2 at 2.73 Å), 3 Mn (2 at 2.69 and 1 at 2.73 Å) and 3 Pt (2 at 2.72 and 1 at 2.81 Å) [cuboctahedron]", "Rh2": "8 Rh at 2.66 to 2.73 Å, 1 Mn at 2.68 Å and 3 Pt (1 at 2.74 and 2 at 2.76 Å) [cuboctahedron]", "Rh3": "3 Mn (1 at 2.65 and 2 at 2.72 Å), 8 Rh at 2.66 to 2.71 Å and 1 Pt at 2.72 Å [cuboctahedron]", "Pt": "3 Mn (2 at 2.66 and 1 at 2.67 Å), 7 Rh at 2.72 to 2.81 Å and 2 Pt at 2.78 Å [cuboctahedron]"}, "lowest_mixture_of_other_formulas": [{"formula": "Rh", "share_of_atoms": 0.6}, {"formula": "MnPt", "space_group": "P4/mmm", "share_of_atoms": 0.4, "formation_energy_eV_per_atom": -0.76, "structure_is_from": "the Materials Project"}], "energy_above_that_mixture_meV_per_atom": 77}, "structure": {"cell": {"a": 6.015, "b": 3.85, "c": 6.067, "beta": 90.3}, "sites": [["Mn", "2e", 0.0534, 0.25, 0.3445], ["Rh", "2e", 0.2433, 0.25, 0.7537], ["Rh", "2e", 0.4512, 0.25, 0.1459], ["Rh", "2e", 0.8494, 0.25, 0.9567], ["Pt", "2e", 0.6603, 0.25, 0.5479]], "relaxed_in": "r²SCAN", "before_relaxation": {"source": "a calculated one from the Alexandria database", "space_group": "P2_1/m", "cell": {"a": 6.039, "b": 3.869, "c": 6.124, "beta": 90.9}, "sites": [["Mn", "2e", 0.0565, 0.25, 0.3369], ["Rh", "2e", 0.2383, 0.25, 0.7487], ["Rh", "2e", 0.4506, 0.25, 0.1474], ["Rh", "2e", 0.8491, 0.25, 0.9556], ["Pt", "2e", 0.6654, 0.25, 0.5491]]}}, "run_times": {"relaxation_and_ground_state": ["The learned potential PET-OMat, first guess at the structure, which DFT may not use (10 atoms): 7 s on 4 vCPUs (Intel Xeon).", "r²SCAN single point (10 atoms, 72 k-points, spin-polarised): 30 s on 4 vCPUs (AMD EPYC).", "r²SCAN single point (10 atoms, 320 k-points, spin-polarised, light settings): 26 s on 16 vCPUs (AMD EPYC).", "r²SCAN relaxation, 2 runs (spin-polarised, 5 steps): 19 s (10 atoms, 280 k-points) and 26 s (20 atoms, 140 k-points) on 16 vCPUs (AMD EPYC).", "r²SCAN single point, 17 runs (spin-polarised): from 9 s (10 atoms, 320 k-points, light settings) to 92 s (20 atoms, 288 k-points) on 16 vCPUs, summing to 9.3 min.", "r²SCAN single point with band energies (20 atoms, 288 k-points, bands at 236 k-points, spin-polarised): 84 s on 16 vCPUs (AMD EPYC).", "r²SCAN single point with density of states (20 atoms, 72 k-points, 576-point k-mesh for the density of states, spin-polarised): 49 s on 16 vCPUs (AMD EPYC).", "r²SCAN+SOC single point with density of states (20 atoms, 72 k-points, 576-point k-mesh for the density of states): 2.4 min on 16 vCPUs (AMD EPYC).", "Together these used 4.1 vCPU-hours."]}}